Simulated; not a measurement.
{"formula": "C12H12CoS", "space_group": "C2", "property": "electric field gradients and quadrupole couplings", "method": {"name": "r²SCAN+rVV10", "program": "dft", "known_error": "In our tests on 74 crystals, 83 quadrupole couplings of various elements lay typically 10% from the measured ones, and within 25% four times in five, though small ones can be far off."}, "notes": ["The gradients are for atoms at rest. Vzz is the tensor's principal value of largest size. A coupling is the size of eQVzz/h, for the isotope's tabulated quadrupole moment Q (Stone, IAEA, INDC(NDS)-0833, 2021). A site's number counts its element's sites in the structure's order.", "Our tests had no ²H. Where water or a CH₃, NH₃ or NH₄ group turns, a measured coupling is an average, and can be far smaller."], "caution": "Some of these results are doubtful; see the notes after them.", "values": {"sites": {"Co": {"Vzz_1e21_V_per_m2": 12.3, "asymmetry": 0.98, "isotope": "59Co", "quadrupole_coupling_size_MHz": 125, "highest_NQR_line_MHz": 24.0}, "C1": {"Vzz_1e21_V_per_m2": 2.32, "asymmetry": 0.15}, "C2": {"Vzz_1e21_V_per_m2": 2.38, "asymmetry": 0.33}, "C3": {"Vzz_1e21_V_per_m2": 0.64, "asymmetry": 0.64}, "C4": {"Vzz_1e21_V_per_m2": 1.79, "asymmetry": 0.23}, "C5": {"Vzz_1e21_V_per_m2": 2.1, "asymmetry": 0.29}, "C6": {"Vzz_1e21_V_per_m2": 2.6, "asymmetry": 0.26}, "C7": {"Vzz_1e21_V_per_m2": -2.41, "asymmetry": 0.45}, "C8": {"Vzz_1e21_V_per_m2": 2.81, "asymmetry": 0.14}, "C9": {"Vzz_1e21_V_per_m2": 2.97, "asymmetry": 0.29}, "C10": {"Vzz_1e21_V_per_m2": 2.52, "asymmetry": 0.33}, "C11": {"Vzz_1e21_V_per_m2": 2.82, "asymmetry": 0.11}, "C12": {"Vzz_1e21_V_per_m2": 2.79, "asymmetry": 0.1}, "H1": {"Vzz_1e21_V_per_m2": 2.98, "asymmetry": 0.05, "isotope": "2H", "quadrupole_coupling_size_MHz": 0.206, "highest_NQR_line_MHz": 0.157}, "H2": {"Vzz_1e21_V_per_m2": 2.91, "asymmetry": 0.06, "isotope": "2H", "quadrupole_coupling_size_MHz": 0.201, "highest_NQR_line_MHz": 0.154}, "H3": {"Vzz_1e21_V_per_m2": 2.8, "asymmetry": 0.04, "isotope": "2H", "quadrupole_coupling_size_MHz": 0.194, "highest_NQR_line_MHz": 0.147}, "H4": {"Vzz_1e21_V_per_m2": 2.84, "asymmetry": 0.02, "isotope": "2H", "quadrupole_coupling_size_MHz": 0.196, "highest_NQR_line_MHz": 0.148}, "H5": {"Vzz_1e21_V_per_m2": 2.96, "asymmetry": 0.07, "isotope": "2H", "quadrupole_coupling_size_MHz": 0.205, "highest_NQR_line_MHz": 0.157}, "H6": {"Vzz_1e21_V_per_m2": 2.76, "asymmetry": 0.02, "isotope": "2H", "quadrupole_coupling_size_MHz": 0.191, "highest_NQR_line_MHz": 0.144}, "H7": {"Vzz_1e21_V_per_m2": 2.89, "asymmetry": 0.05, "isotope": "2H", "quadrupole_coupling_size_MHz": 0.2, "highest_NQR_line_MHz": 0.152}, "H8": {"Vzz_1e21_V_per_m2": 2.89, "asymmetry": 0.07, "isotope": "2H", "quadrupole_coupling_size_MHz": 0.2, "highest_NQR_line_MHz": 0.153}, "H9": {"Vzz_1e21_V_per_m2": 2.98, "asymmetry": 0.05, "isotope": "2H", "quadrupole_coupling_size_MHz": 0.206, "highest_NQR_line_MHz": 0.157}, "H10": {"Vzz_1e21_V_per_m2": 2.92, "asymmetry": 0.04, "isotope": "2H", "quadrupole_coupling_size_MHz": 0.202, "highest_NQR_line_MHz": 0.153}, "H11": {"Vzz_1e21_V_per_m2": 2.87, "asymmetry": 0.07, "isotope": "2H", "quadrupole_coupling_size_MHz": 0.198, "highest_NQR_line_MHz": 0.152}, "H12": {"Vzz_1e21_V_per_m2": 2.82, "asymmetry": 0.07, "isotope": "2H", "quadrupole_coupling_size_MHz": 0.195, "highest_NQR_line_MHz": 0.149}, "S": {"Vzz_1e21_V_per_m2": 15.4, "asymmetry": 0.47, "isotope": "33S", "quadrupole_coupling_size_MHz": 25.9, "highest_NQR_line_MHz": 13.4}}}, "structure": {"cell": {"a": 16.282, "b": 5.898, "c": 11.694, "beta": 117.72}, "sites": [["Co", "4c", 0.0453, 0.0092, 0.4432], ["C", "4c", 0.041, 0.1405, 0.2792], ["C", "4c", 0.0524, 0.3199, 0.3673], ["C", "4c", 0.0643, 0.6595, 0.9221], ["C", "4c", 0.1175, 0.9872, 0.3385], ["C", "4c", 0.1344, 0.275, 0.4835], ["C", "4c", 0.1743, 0.0701, 0.4656], ["C", "4c", 0.1845, 0.9385, 0.7491], ["C", "4c", 0.1899, 0.1536, 0.802], ["C", "4c", 0.1503, 0.5829, 0.0383], ["C", "4c", 0.1559, 0.3711, 0.0943], ["C", "4c", 0.2625, 0.7984, 0.8013], ["C", "4c", 0.2714, 0.223, 0.9075], ["H", "4c", 0.0176, 0.1212, 0.8155], ["H", "4c", 0.0062, 0.4614, 0.3513], ["H", "4c", 0.0078, 0.5378, 0.8938], ["H", "4c", 0.0402, 0.8218, -0.0596], ["H", "4c", 0.1286, 0.8344, 0.2965], ["H", "4c", 0.0775, 0.6858, 0.8396], ["H", "4c", 0.1306, 0.2662, 0.76], ["H", "4c", 0.0959, 0.2595, 0.0553], ["H", "4c", 0.1609, 0.376, 0.5703], ["H", "4c", 0.2354, 0.9874, 0.5387], ["H", "4c", 0.2592, 0.6322, 0.7598], ["H", "4c", 0.2743, 0.3886, 0.9499], ["S", "4c", 0.083, 0.8204, 0.6196]], "relaxed_in": "r²SCAN+rVV10", "starting_structure": "a measured one from the Crystallography Open Database"}, "ground_state": {"method": "r²SCAN+rVV10", "program": "dft", "energy_above_hull_meV_per_atom": 180, "magnetic_order": "none"}, "notes_on_the_results": {"notes": ["By Löwdin's projections, Co's d orbitals hold 7.84 electrons, and dxy + dx²−y² − (dxz + dyz)/2 − dz² is +0.54, with z along the axis of Vzz. These counts move charge from anions to cations, so they compare only between sites with like neighbours, and to about 0.03 electron. A positive imbalance makes Vzz more positive, but uneven p orbitals, which aren't counted, often outweigh it.", "Where the asymmetry is near 1, Vzz's sign and axis say little.", "The remaining notes are on the crystal's structure and ground state.", "The crystal's relaxation moved far from the starting structure.", "Its volume ends 6% smaller and its cell's a ends 6% shorter than in the measured structure from which it began. The calculation leaves out thermal and zero-point expansion.", "In our tests on crystals of molecules, so narrow a gap in r²SCAN+rVV10 was typically 40 to 50% narrower than HSE06's."]}, "run_times": {"this_property": ["r²SCAN+rVV10 single point with electric field gradients (52 atoms, 100 k-points): 33 s on 16 vCPUs (Intel Xeon).", "r²SCAN+rVV10 single point (52 atoms, 100 k-points): 55 s on 16 vCPUs (Intel Xeon).", "Together these used 23 vCPU-minutes."]}}